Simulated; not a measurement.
{"reaction": "SiH3(NsBu2) + H2O → SiH2(NsBu2)(OH) + H2", "what": "Exchange of H in (di-sec-butylamino)silane (DSBAS) with H2O, in the gas", "ligands": {"NsBu2": "di-sec-butylamido", "OH": "hydroxo"}, "about": "Each species is calculated as one uncharged molecule in vacuum, in its lowest form found, whatever its form in a real solid, liquid or vapour. Molecules are chosen to fill series, and some have never been made.", "series": ["Exchange of H in SiH3Z with H2O, in the gas", "Exchange of H in SiH3(NsBu2) with a co-reactant, in the gas"], "method": {"program": "The DFT code, in Gaussian basis sets, with all electrons and scalar relativity (X2C).", "structures": "Shapes, conformers and spins were searched with the learned potential OrbMol-v2. The lowest few of each spin were then relaxed in PBE0-D3(BJ), which also gave the harmonic vibrations. That used x2c-TZVPPall on C and H, and the energies' basis on other atoms.", "energies": "Single points on those structures, each with a search for lower electronic states, in x2c-TZVPPall (quadruple zeta from K on) with added diffuse functions, and with no counterpoise correction. Open shells are unrestricted, and so is a singlet where that lowers it. Each species has the spin that is lowest in ωB97M-V, which is the main method. ωB97M(2) is a double hybrid.", "CCSD(T)": "On restricted Hartree–Fock orbitals, in x2c-TZVPPall, plus MP2's change on going to x2c-QZVPPall with added diffuse functions. Hf to Hg instead have cc-pwCVTZ-PP and cc-pwCVQZ-PP, with core potentials. The valence is correlated, with any shells just under it, and the rest is frozen. It isn't extrapolated to a complete basis.", "thermal_terms": "An ideal gas at 1 bar, of rigid rotors with PBE0-D3(BJ)'s unscaled harmonic vibrations. The entropy of modes under about 100 cm⁻¹ is damped by Grimme's formula. Only one conformer counts, so entropies and free energies of floppy molecules are rough. All the methods share these terms, and the spin–orbit shift.", "charges_and_bond_orders": "Intrinsic charges and spin populations come from the DFT code's own form of intrinsic atomic orbitals, and bond orders are Wiberg–Mayer indices in similar orbitals.", "spin_orbit_coupling": "Only degenerate radicals' first-order lowering is counted, from their PBE0 orbitals, or for a free atom from the DFT code's built-in PBE atom."}, "check_against_measurements": "On 30 measured exchange enthalpies (nearly all the mean, per ligand, of replacing all of a centre's halides, methyls or hydrides with HF or water), ωB97M-V is off by a mean of 5 kJ/mol (11%), and passes the marks that were set beforehand. Its changes between like molecules are 19% off, and 58 of the 58 clear ones have the right sign. The other methods' mean errors are PBE0-D3(BJ) 15% on 32, r²SCAN-D4 10% on 32, ωB97M(2) 9.7%, CCSD(T) 7.6%. Cases that the two ωB97M functionals were probably fitted to don't count for those.", "check_of_the_search": "Of 139 random reactions that were searched again, with 2.5 times the effort and other random starts, 0 of 263 species and 2 of 32 saddles came out over 4 kJ/mol lower. The largest fall in a barrier was 41 kJ/mol (13%). The reaction enthalpies moved by a mean of 0.1 kJ/mol (0.04%). That leaves out 1 whose repeat hadn't ended.", "products_less_reactants": {"enthalpy_at_298_K_kJ_per_mol": {"ωB97M-V": -98.0, "PBE0-D3(BJ)": -89.4, "r²SCAN-D4": -101.3, "ωB97M(2)": -96.8, "CCSD(T)": -98.2}, "agreement": "The 5 values agree on its sign. They span 12 kJ/mol, or 12% of ωB97M-V's.", "its_parts_kJ_per_mol": {"ωB97M-V electronic energy": -88.2, "spin–orbit shift": 0.0, "PBE0-D3(BJ) zero-point energy": -10.9, "heating to 298 K": 1.1}, "PBE0-D3(BJ)_entropy_at_298_K_J_per_mol_K": -44, "ωB97M-V_Gibbs_energy_at_1_bar_kJ_per_mol": {"298 K": -85, "500 K": -77, "700 K": -70}, "D3(BJ)_dispersion's_part_of_PBE0's_value_kJ_per_mol": -6.3}, "barrier": {"path": "One step, in the reactant's spin, in which one molecule of the co-reactant binds to the centre, and passes a hydrogen to the leaving ligand's donor atom. No other mechanism was searched, and one may be faster. Any complex of the two reactants isn't calculated here. Where a Lewis acid meets a base such as NH3 or H2O, the barrier from their complex can be higher by 100 kJ/mol or more.", "search": "It's the lowest found in 48 tries with the learned potential OrbMol-v2, refined in PBE0-D3(BJ). Only the potential's own saddle, which lies close by, was followed downhill to both sides.", "check_against_measurements": "This kind of step is unchecked, as the check had no such case. A check on 9 measured activation energies (of β-hydride elimination from alkyls of B, Al and Ga, and of the decay of SiH4, Si2H6 and GeH4) missed its marks, as only 5 gave a saddle in PBE0. With ωB97M-V added for such saddles, 9 of the same cases give one, and ωB97M-V is off by a mean of 10 kJ/mol (6.3%), and most on Si2H6, whose saddle lies under its products. Its changes between like molecules are 83% off, and too few are clear for a verdict.", "from_the_separate_reactants_to_the_saddle_without_tunnelling": {"enthalpy_at_298_K_kJ_per_mol": {"ωB97M-V": 131.3, "PBE0-D3(BJ)": 121.8, "r²SCAN-D4": 116.5, "ωB97M(2)": 137.2, "CCSD(T)": 139.4}, "agreement": "The 5 values agree on its sign. They span 23 kJ/mol, or 17% of ωB97M-V's.", "its_parts_kJ_per_mol": {"ωB97M-V electronic energy": 137.2, "spin–orbit shift": 0.0, "PBE0-D3(BJ) zero-point energy": 0.3, "heating to 298 K": -6.3}, "PBE0-D3(BJ)_entropy_at_298_K_J_per_mol_K": -164, "ωB97M-V_Gibbs_energy_at_1_bar_kJ_per_mol": {"298 K": 180, "500 K": 214, "700 K": 248}, "D3(BJ)_dispersion's_part_of_PBE0's_value_kJ_per_mol": -9.0}, "saddle_in_PBE0-D3(BJ)": {"imaginary_wavenumber_cm⁻¹": 1154, "breaking": [{"bond": "O–H", "length_Å": 1.126, "order": 0.48}, {"bond": "Si–H", "length_Å": 1.765, "order": 0.39}], "forming": [{"bond": "H–H", "length_Å": 1.133, "order": 0.29}, {"bond": "Si–O", "length_Å": 1.896, "order": 0.43}], "moving_hydrogen's_intrinsic_charge_e": 0.32, "centre's_intrinsic_charge_e": 0.95, "atoms_Å": "Si 0.000 0.000 0.000; H -1.178 0.902 0.082; H 0.562 0.065 1.385; H -0.071 0.154 -1.756; C -0.337 -3.596 3.181; C -0.556 -2.475 2.180; C 0.256 -2.630 0.894; C 1.760 -2.578 1.137; N -0.164 -1.703 -0.165; C -0.772 -2.329 -1.338; C 0.185 -3.273 -2.055; C -2.106 -3.005 -1.024; C -3.186 -2.031 -0.591; H -0.526 -4.573 2.726; H -1.010 -3.495 4.034; H 0.682 -3.605 3.571; H -0.324 -1.511 2.640; H -1.613 -2.437 1.903; H 0.035 -3.635 0.521; H 2.052 -1.621 1.573; H 2.296 -2.711 0.196; H 2.080 -3.367 1.819; H -0.990 -1.512 -2.032; H 1.108 -2.752 -2.317; H 0.447 -4.140 -1.445; H -0.269 -3.647 -2.975; H -2.433 -3.539 -1.922; H -1.960 -3.774 -0.258; H -3.399 -1.309 -1.382; H -2.878 -1.465 0.290; H -4.116 -2.547 -0.350; O 1.484 1.002 -0.622; H 0.926 0.642 -1.531; H 2.339 0.584 -0.472"}}, "rates": {"method": "Transition-state theory for this one path, with no tunnelling or recrossing, for a free precursor molecule in 100 Pa of the co-reactant. It's capped where the step or its reverse would outrun the collisions of hard spheres 5 Å across. Where the two bind by over about 90 kJ/mol, most of the precursor can be held as their complex, and reacts more slowly than this. It's the forward rate alone, in the high-pressure limit, so a small molecule at a reactor's pressure can be far slower, and a surface far faster. The rates aren't checked against measurements, and an error of 10 kJ/mol changes one 8-fold at 300 °C. The methods share their entropies, whose error can be tenfold too, and isn't in the spread.", "200 °C": {"log10_of_the_rate_per_s": {"ωB97M-V": -13.1, "PBE0-D3(BJ)": -12.1, "r²SCAN-D4": -11.5, "ωB97M(2)": -13.8, "CCSD(T)": -14.0}, "spread_across_methods_in_powers_of_ten": 2.5, "in_ωB97M-V": {"set_by": "the saddle", "ΔH_kJ_per_mol": 131, "log10_of_the_prefactor_of_exp(−ΔH/RT)_per_s": 1.3}}, "300 °C": {"log10_of_the_rate_per_s": {"ωB97M-V": -10.6, "PBE0-D3(BJ)": -9.7, "r²SCAN-D4": -9.2, "ωB97M(2)": -11.1, "CCSD(T)": -11.3}, "spread_across_methods_in_powers_of_ten": 2.1, "in_ωB97M-V": {"set_by": "the saddle", "ΔH_kJ_per_mol": 131, "log10_of_the_prefactor_of_exp(−ΔH/RT)_per_s": 1.4}}, "400 °C": {"log10_of_the_rate_per_s": {"ωB97M-V": -8.7, "PBE0-D3(BJ)": -8.0, "r²SCAN-D4": -7.6, "ωB97M(2)": -9.2, "CCSD(T)": -9.4}, "spread_across_methods_in_powers_of_ten": 1.8, "in_ωB97M-V": {"set_by": "the saddle", "ΔH_kJ_per_mol": 132, "log10_of_the_prefactor_of_exp(−ΔH/RT)_per_s": 1.5}}}, "species": [{"species": "SiH3(NsBu2)", "name": "(di-sec-butylamino)silane (DSBAS)", "formula": "C8H21NSi", "spin": "singlet", "starts_relaxed": {"by the learned potential": 32, "by DFT, until clearly higher": 2}, "in_PBE0-D3(BJ)": {"bonds_to_the_centre": [{"ligand": "H", "count": 2, "distances_Å": {"Si–H": 1.486}, "bond_order": 0.94, "relaxed_force_constant_N_per_m": 278, "ligand's_intrinsic_charge_e": -0.13}, {"ligand": "H", "count": 1, "distances_Å": {"Si–H": 1.496}, "bond_order": 0.89, "relaxed_force_constant_N_per_m": 265, "ligand's_intrinsic_charge_e": -0.17}, {"ligand": "NsBu2", "count": 1, "distances_Å": {"Si–N": 1.716}, "bond_order": 0.9, "relaxed_force_constant_N_per_m": 427, "ligand's_intrinsic_charge_e": -0.32}], "angles_degrees": {"H–Si–H": [107, 110], "H–Si–N": [108, 110, 115]}, "centre's_charge_e": {"intrinsic": 0.76, "Bader": 2.83}, "dipole_moment_D": 1.3, "highest_filled_level_eV": -6.19, "orbital_gap_eV": 5.99, "zero_point_energy_kJ_per_mol": 728.0, "entropy_at_298_K_J_per_mol_K": 487, "strongest_harmonic_infrared_bands_[cm⁻¹,km/mol]": [[971, 213], [1218, 132], [2151, 168], [2213, 204], [3117, 130]], "atoms_Å": "Si 0.000 0.000 0.000; H -1.034 0.853 -0.642; H 0.290 0.497 1.370; H 1.255 0.167 -0.796; C -0.553 -3.335 3.502; C -0.824 -2.279 2.444; C -0.166 -2.561 1.093; C 1.353 -2.630 1.188; N -0.607 -1.604 0.080; C -1.311 -2.136 -1.085; C -0.472 -3.127 -1.884; C -2.675 -2.719 -0.719; C -3.645 -1.681 -0.187; H -0.826 -4.331 3.143; H -1.133 -3.140 4.405; H 0.499 -3.365 3.792; H -0.494 -1.298 2.801; H -1.900 -2.197 2.276; H -0.516 -3.548 0.773; H 1.764 -1.683 1.550; H 1.788 -2.835 0.209; H 1.678 -3.413 1.875; H -1.504 -1.276 -1.740; H 0.484 -2.684 -2.168; H -0.267 -4.035 -1.311; H -0.995 -3.427 -2.794; H -3.094 -3.197 -1.610; H -2.539 -3.521 0.014; H -3.864 -0.926 -0.946; H -3.228 -1.164 0.678; H -4.591 -2.135 0.113"}}, {"species": "H2O", "name": "water", "formula": "H2O", "smiles": "O", "spin": "singlet"}, {"species": "SiH2(NsBu2)(OH)", "name": "(di-sec-butylamino)(hydroxy)silane", "formula": "C8H21NOSi", "spin": "singlet", "starts_relaxed": {"by the learned potential": 60, "by DFT, until clearly higher": 2}, "in_PBE0-D3(BJ)": {"bonds_to_the_centre": [{"ligand": "H", "count": 2, "distances_Å": {"Si–H": 1.486}, "bond_order": 0.9, "relaxed_force_constant_N_per_m": 278, "ligand's_intrinsic_charge_e": -0.17}, {"ligand": "NsBu2", "count": 1, "distances_Å": {"Si–N": 1.71}, "bond_order": 0.91, "relaxed_force_constant_N_per_m": 440, "ligand's_intrinsic_charge_e": -0.32}, {"ligand": "OH", "count": 1, "distances_Å": {"Si–O": 1.655}, "bond_order": 0.76, "relaxed_force_constant_N_per_m": 437, "ligand's_intrinsic_charge_e": -0.47}], "angles_degrees": {"H–Si–H": [113], "H–Si–N": [106, 110], "H–Si–O": [102, 109], "N–Si–O": [117]}, "centre's_charge_e": {"intrinsic": 1.12, "Bader": 2.98}, "dipole_moment_D": 2.08, "highest_filled_level_eV": -6.41, "orbital_gap_eV": 6.19, "zero_point_energy_kJ_per_mol": 747.4, "entropy_at_298_K_J_per_mol_K": 501, "strongest_harmonic_infrared_bands_[cm⁻¹,km/mol]": [[924, 130], [939, 150], [1216, 130], [2204, 122], [3120, 123]], "atoms_Å": "Si 0.000 0.000 0.000; H -0.204 -1.464 -0.158; H -0.339 0.760 -1.223; C 1.606 -0.670 3.383; C 2.792 -0.649 2.438; C 2.410 -0.905 0.978; C 3.627 -1.308 0.156; N 1.655 0.198 0.381; C 2.392 1.425 0.063; C 2.746 1.510 -1.419; C 1.653 2.692 0.493; C 1.489 2.857 1.990; H 0.871 0.087 3.107; H 1.111 -1.645 3.365; H 1.908 -0.472 4.413; H 3.317 0.308 2.513; H 3.512 -1.414 2.745; H 1.731 -1.766 0.978; H 3.342 -1.544 -0.870; H 4.098 -2.191 0.592; H 4.380 -0.516 0.128; H 3.326 1.395 0.634; H 3.375 2.381 -1.618; H 1.840 1.605 -2.022; H 3.279 0.621 -1.752; H 0.672 2.718 0.005; H 2.205 3.546 0.089; H 0.869 2.066 2.408; H 1.012 3.809 2.228; H 2.457 2.834 2.498; O -1.105 0.575 1.089; H -1.190 0.100 1.915"}}, {"species": "H2", "name": "hydrogen", "formula": "H2", "smiles": "[H][H]", "spin": "singlet"}], "run_times": ["search over shapes, conformers and spins, with the learned potential OrbMol-v2, 4 runs (2 to 32 atoms): 10 to 322 s each on 4 vCPUs (AMD EPYC).", "PBE0-D3(BJ) relaxations and vibrations, in the DFT code, 2 runs (31 to 32 atoms): 123 to 164 s each on 16 vCPUs (AMD EPYC).", "single points in four functionals, with PBE0's charges and bond orders, in the DFT code, 3 runs (31 to 34 atoms): 116 to 173 s each on 16 vCPUs (AMD EPYC).", "PBE0-D3(BJ) relaxations and vibrations, in the DFT code, 2 runs (2 to 3 atoms): 3 to 7 s each on 4 vCPUs (AMD EPYC).", "single points in four functionals, with PBE0's charges and bond orders, in the DFT code, 2 runs (2 to 3 atoms): 10 to 13 s each on 4 vCPUs (AMD EPYC).", "CCSD(T) in a triple-zeta basis, and MP2 in a quadruple-zeta one, in the DFT code, 3 runs (31 to 34 atoms): 32 to 55 s each on one H200.", "CCSD(T) in a triple-zeta basis, and MP2 in a quadruple-zeta one, in the DFT code, 2 runs (2 to 3 atoms): 3 s each on 4 vCPUs (AMD EPYC).", "search for the saddle point, with the learned potential OrbMol-v2 (34 atoms): 1,227 s on 4 vCPUs (AMD EPYC).", "PBE0-D3(BJ) saddle search and vibrations, in the DFT code (34 atoms): 167 s on 16 vCPUs (AMD EPYC)."]}